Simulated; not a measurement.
{"formula": "InGaSb2", "space_group": "I-42d", "property": "band gap under pressure", "method": {"name": "r²SCAN+rVV10, from cells of slightly less and more volume with the shape and atoms relaxed, at 0 K", "program": "dft", "known_error": "In our tests of r²SCAN on nine mostly stiff crystals without moments, the gap's dE/d ln V was on average 1.0 eV from the measured one and its dE/dP 7 meV per GPa, though a soft crystal's error per GPa can be many times that."}, "notes": ["The remaining notes are on the crystal's structure and ground state.", "The ground state's two gaps alone don't show whether spin–orbit coupling has inverted the bands.", "With spin–orbit coupling a gap in r²SCAN+rVV10 is usually too narrow, unless the bands are inverted, so it needn't be nearer the real one than the gap without."], "caution": "Some of these results are doubtful; see the notes after them.", "values": {"gap_slope_with_pressure_meV_per_GPa": 135, "gap_slope_with_log_volume_eV": -6.86, "least_direct_gap_slope_with_log_volume_eV": -6.86, "hydrostatic_bulk_modulus_GPa": 50.7}, "measured": ["Measured on Ga0.5In0.5Sb (alloy, F-43m): pressure slope of the gap 160 meV/GPa."], "structure": {"cell": {"a": 6.322, "c": 12.562}, "sites": [["In", "4a", 0, 0, 0], ["Ga", "4b", 0, 0, 0.5], ["Sb", "8d", 0.2729, 0.25, 0.125]], "relaxed_in": "r²SCAN+rVV10", "starting_structure": "a calculated one from the Alexandria database"}, "ground_state": {"method": "r²SCAN+rVV10", "program": "dft", "energy_above_hull_meV_per_atom": 5, "band_gap_eV": 0.27, "band_gap_with_spin_orbit_eV": 0.06, "magnetic_order": "none"}, "notes_on_the_results": {"notes": ["With 1% less and more volume (steps of 0.01 in ln V), and the shape and atoms relaxed, the pressure changes by +0.52 and −0.49 GPa, which is a bulk modulus of 50.7 GPa. Each 1% of volume changes a by 0.33% and c by 0.33%.", "The r²SCAN+rVV10 gap changes by +69 meV when squeezed and by −68 meV when stretched, so dE/d ln V is −6.86 eV and dE/dP is 135.3 meV per GPa.", "The gap stays direct, so the least direct gap has nearly the same slope.", "Spin–orbit coupling more than halves the gap in r²SCAN+rVV10, so these values, which leave it out, may be far off.", "The remaining notes are on the crystal's structure and ground state.", "In r²SCAN+rVV10, a gap as narrow as this crystal's is often half the real one, or less."]}, "run_times": {"this_property": ["r²SCAN+rVV10 relaxation in a fixed cell, 5 runs (8 atoms, 147 k-points): from 13 s (1 step) to 31 s (3 steps) on 16 vCPUs, summing to 1.9 min.", "r²SCAN+rVV10 single point with band energies, 2 runs (8 atoms, 5×5×5 k-mesh, bands at 61 k-points): 26 s each on 4 vCPUs (AMD EPYC).", "r²SCAN+rVV10 single point with band energies (8 atoms, 5×5×5 k-mesh, bands at 61 k-points): 13 s on 16 vCPUs (Intel Xeon).", "Together these used 38 vCPU-minutes."]}}